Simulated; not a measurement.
{"formula": "In3MoO7", "space_group": "P2_1", "property": "electric field gradients and quadrupole couplings", "method": {"name": "r²SCAN+U (U = 2.7 eV on Mo)", "program": "dft", "known_error": "In our tests on 74 crystals, none a known magnet or with a U, 83 quadrupole couplings lay typically 10% from the measured ones, but small ones can be far off, and in four salts with nearly degenerate d orbitals Fe's Mössbauer splittings were mostly 1.6 to 3 times too large."}, "notes": ["The gradients are for atoms at rest. Vzz is the tensor's principal value of largest size. A coupling is the size of eQVzz/h, for the isotope's tabulated quadrupole moment Q (Stone, IAEA, INDC(NDS)-0833, 2021). A site's number counts its element's sites in the structure's order.", "Spin–orbit coupling is left out, which can move the gradients at and beside In. In our tests it moved some heavy elements' by next to nothing, and Bi's in Bi₂Se₃ by over half.", "The gradients are those of the magnetic state, whose order, uneven filling of the orbitals or slight distortion can give a site a gradient or an asymmetry that the structure's symmetry forbids. Where it makes a site's atoms differ, the largest is given. An NQR line leaves out the hyperfine field of that order, which would split it.", "The remaining notes are on the crystal's structure and ground state.", "The gap in r²SCAN+U may be too narrow, but a U on Mo or W can also open a gap in a crystal that is really a metal.", "r²SCAN+U can choose the wrong magnetic order, or give one to a crystal that really has none.", "A U can give moments to a compound with one d electron that really has none, as it does the metal SrVO₃, and VO₂, whose ions really pair.", "With a U, an order of the d orbitals can distort a crystal far more than it really does."], "caution": "Some of these results are doubtful; see the notes after them.", "structure": {"cell": {"a": 6.093, "b": 7.248, "c": 6.379, "beta": 108.63}, "sites": [["In", "2a", 0.0024, 0, 0.0234], ["In", "2a", 0.4616, 0.9893, 0.5022], ["In", "2a", 0.488, 0.25, 0.9779], ["Mo", "2a", 0.0016, 0.7556, 0.5032], ["O", "2a", 0.0684, 0.0001, 0.4133], ["O", "2a", 0.1045, 0.2291, 0.8473], ["O", "2a", 0.1137, 0.7788, 0.8334], ["O", "2a", 0.2871, 0.6898, 0.4997], ["O", "2a", 0.3188, 0.2743, 0.5548], ["O", "2a", 0.3809, 0.0032, 0.1576], ["O", "2a", 0.3875, 0.4919, 0.1466]], "relaxed_in": "r²SCAN+U (U = 2.7 eV on Mo)", "starting_structure": "a calculated one from the Alexandria database"}, "values": {"sites": {"In1": {"Vzz_1e21_V_per_m2": 7.39, "asymmetry": 0.76, "Vzz_axis": "at 76° to its shortest bond (to O)", "isotope": "115In", "quadrupole_coupling_size_MHz": 138, "highest_NQR_line_MHz": 21.9}, "In2": {"Vzz_1e21_V_per_m2": -11.7, "asymmetry": 0.06, "Vzz_axis": "towards a neighbouring O", "isotope": "115In", "quadrupole_coupling_size_MHz": 219, "highest_NQR_line_MHz": 36.5}, "In3": {"Vzz_1e21_V_per_m2": 11.5, "asymmetry": 0.17, "Vzz_axis": "at 68° to its shortest bond (to O)", "isotope": "115In", "quadrupole_coupling_size_MHz": 216, "highest_NQR_line_MHz": 35.9}, "Mo": {"Vzz_1e21_V_per_m2": 8.27, "asymmetry": 0.73, "isotope": "95Mo", "quadrupole_coupling_size_MHz": 4.4, "highest_NQR_line_MHz": 1.22}, "O1": {"Vzz_1e21_V_per_m2": -2.09, "asymmetry": 0.82, "isotope": "17O", "quadrupole_coupling_size_MHz": 1.3, "highest_NQR_line_MHz": 0.353}, "O2": {"Vzz_1e21_V_per_m2": -1.9, "asymmetry": 0.14, "isotope": "17O", "quadrupole_coupling_size_MHz": 1.18, "highest_NQR_line_MHz": 0.352}, "O3": {"Vzz_1e21_V_per_m2": -3.45, "asymmetry": 0.45, "isotope": "17O", "quadrupole_coupling_size_MHz": 2.13, "highest_NQR_line_MHz": 0.617}, "O4": {"Vzz_1e21_V_per_m2": -2.79, "asymmetry": 0.58, "isotope": "17O", "quadrupole_coupling_size_MHz": 1.73, "highest_NQR_line_MHz": 0.49}, "O5": {"Vzz_1e21_V_per_m2": 3.54, "asymmetry": 0.46, "isotope": "17O", "quadrupole_coupling_size_MHz": 2.19, "highest_NQR_line_MHz": 0.633}, "O6": {"Vzz_1e21_V_per_m2": -2.2, "asymmetry": 0.72, "isotope": "17O", "quadrupole_coupling_size_MHz": 1.36, "highest_NQR_line_MHz": 0.377}, "O7": {"Vzz_1e21_V_per_m2": 2.72, "asymmetry": 0.99, "isotope": "17O", "quadrupole_coupling_size_MHz": 1.68, "highest_NQR_line_MHz": 0.445}}}, "ground_state": {"method": "r²SCAN+U", "program": "dft", "energy_above_hull_meV_per_atom": 81, "magnetic_order": "ferromagnetic", "kind_of_order_is_decided_in_this_method": false}, "notes_on_the_results": {"notes": ["By Löwdin's projections, In1's p orbital along the axis of Vzz holds 0.37 electrons, and the two across it 0.39 each on average; In2's p orbital along the axis of Vzz holds 0.40 electrons, and the two across it 0.38 each on average; In3's p orbital along the axis of Vzz holds 0.34 electrons, and the two across it 0.39 each on average. These counts move charge from anions to cations, so they compare only between sites with like neighbours, and to about 0.03 electron. In our tests an imbalance of under 0.2 electron followed the gradient poorly.", "Where the asymmetry is near 1, Vzz's sign and axis say little.", "The remaining notes are on the crystal's structure and ground state.", "The crystal's relaxation began in space group C222_1 with 22 atoms in the primitive cell, and didn't keep that symmetry.", "The magnetic order is undecided, since an order that lay near or below parallel spins in rougher runs has no final run on this structure.", "The electrons with a U may settle in several states, and this is the lowest that a search found in this cell."]}, "run_times": {"this_property": ["r²SCAN+U single point with electric field gradients (44 atoms, 108 k-points, spin-polarised): 3.7 min on 16 vCPUs (AMD EPYC).", "r²SCAN+U single point (44 atoms, 108 k-points, spin-polarised): 4.5 min on 16 vCPUs (AMD EPYC).", "Together these used 2.2 vCPU-hours."]}}